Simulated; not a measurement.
{"material": "amorphous SiO₂/largely crystalline HfO₂ with an oxide layer of 75% Zr and 25% Ge", "family": "dipole layers between amorphous silica and largely crystalline hafnia", "design": {"dopant": "Zr", "codopant": "Ge", "share": 25}, "added_cations_1e14_per_cm2": {"Ge": 1.81, "Zr": 5.44}, "method": "Learned potentials made this structure. NEP89 quenched the two films, and PET-MAD relaxed them, and then, with every mass set to 25 u, melted the middle of the stack at 5000 K, held it at 3200 K for 4.5 ps, cooled it to 1400 K in 9 ps and then to 100 K, and relaxed it. r²SCAN at 500 eV (PAW, Γ point, dipole correction) then relaxed it for up to 12 steps, towards 0.12 eV/Å. Atoms tagged 0 stayed where the potentials put them, and those tagged 2 moved as one body. The undoped stacks' and crystalline oxides' values were calculated beforehand in the DFT code, with the same PAW files. A threshold shift is the vacuum step of a blank, which is the same stack with a layer of HfO₂, less this stack's.", "check_against_measurements": "This method missed its check: for six elements, differences between mean shifts were 0.32 V off, where 0.25 was allowed and predicting no change gives 0.44. That supports a large change's direction, and not its size. The other quantities are unchecked. No measured shift was compared for Ge. No measured shift was compared for Zr.", "limits": "There is no silicon channel, gate metal or fixed charge, and the layer was put at the interface by hand. The potentials have no explicit long-range electrostatics. PET-MAD's energies favour large dipoles more than r²SCAN's do, so it probably exaggerates differences between layers. The slab's free faces can set its gap. The melt's height is fixed by an assumed volume for each oxide, which the added thickness mostly repeats.", "note": "This is one small glass. Its step scatters from glass to glass by 0.6 to 1.2 V, depending on the layer, so only the mean of many is a prediction. A state's shares are as the DFT code divides it among the atoms, and another division would give other shares.", "zero_of_the_shifts": "The blank only adds HfO₂ to HfO₂, which should shift nothing, yet its vacuum step lies 0.26 ± 0.05 V from that of the stack with no layer, for an unknown cause. So the zero of these shifts is unsure by about that much, and those from the blank were mostly more negative than the measured ones. This layer's mean shift is negative from the blank and positive from the stack with no layer, so the calculation doesn't show which way it moves a threshold.", "threshold_shift_of_all_cells_V": {"mean": -0.097, "standard_error": 0.07, "cells": 127, "mean_from_the_stack_with_no_layer": 0.168}, "r2SCAN": {"vacuum_step_hafnia_less_silica_eV": -2.348, "slab_gap_eV": 3.875, "highest_filled_state_shares": {"O": 0.96, "Si": 0.02, "Hf": 0.01, "Zr": 0.01, "Ge": 0.0}, "lowest_empty_state_shares": {"O": 0.41, "Si": 0.0, "Hf": 0.59, "Zr": 0.0, "Ge": 0.0}, "threshold_shift_V": 0.828, "largest_force_left_eV_per_angstrom": 0.093, "dopants": {"Ge": {"effective_coordination_number": 3.97, "oxygen_bond_angstrom": 1.761, "share_of_its_oxygens_on_Si": 0.12, "share_of_its_oxygens_on_Hf": 0.5}, "Zr": {"effective_coordination_number": 4.98, "oxygen_bond_angstrom": 2.074, "share_of_its_oxygens_on_Si": 0.23, "share_of_its_oxygens_on_Hf": 0.62}}, "Si_O_Si_bridges": 42, "oxygens_on_one_Si": 12, "O_O_bonds": 0}, "structure_from_the_learned_potentials": {"cell_angstrom": [10.5, 10.5, 29.0], "elements": "O Si O Si O O O Si O O Si Si O O Si Si O Si O Si O O O O O O Si O O Si Si O Si O O O O O O O O O Si O Si Si Si Si O O O O O O O O Si Si O O O O Si Si O O Si O O O O Si O O Hf O Hf O O O O O O O Hf Hf O Hf O O O O O O O O O O O Hf O Hf O O O Hf Hf O Hf O Hf O O O O Hf O O O O O Hf Hf Hf O Hf O Hf O O O O O Hf Hf O Hf Hf Hf O Hf O Hf O O Zr O Zr Zr O O Ge O Zr O O Zr O O O Zr O O O O Ge O O", "tags": "100110101110011100010110001110011100100000011001011110001000101100111110121121111111111222122111222222212111222122212121222111112221211222211122111111111111111111111111", "positions_angstrom": [[8.474, 8.236, 17.597], [8.084, 5.656, 6.585], [2.458, 1.23, 7.781], [3.447, 0.163, 12.492], [4.357, 6.205, 9.893], [4.621, 7.228, 5.49], [2.437, 2.953, 9.886], [8.967, 0.831, 7.17], [4.016, 7.375, 12.154], [5.837, 8.272, 10.429], [1.695, 2.052, 11.048], [7.81, 8.662, 6.787], [7.625, 8.585, 8.42], [8.404, 6.934, 10.514], [5.134, 6.984, 11.074], [6.676, 9.298, 9.552], [8.011, 5.58, 8.214], [2.859, 3.557, 5.752], [8.404, 7.239, 6.258], [7.79, 7.021, 12.004], [5.014, 1.647, 7.228], [1.91, 7.777, 13.442], [9.01, 3.83, 12.867], [6.356, 9.006, 6.155], [0.539, 3.223, 7.95], [4.599, 8.04, 7.954], [5.634, 1.912, 11.382], [9.427, 4.593, 10.393], [7.84, 8.58, 12.447], [5.016, 5.669, 5.904], [3.93, 6.607, 8.38], [7.485, 10.286, 10.588], [1.23, 7.395, 9.219], [6.96, 1.924, 12.307], [9.648, 1.973, 6.221], [4.716, 5.544, 7.482], [1.194, 0.816, 10.18], [10.43, 6.488, 8.938], [6.643, 5.344, 5.82], [5.637, 10.237, 8.743], [2.336, 6.854, 8.138], [2.965, 3.714, 7.364], [6.07, 1.26, 8.375], [8.908, 0.317, 13.165], [8.518, 9.926, 11.832], [10.417, 3.417, 6.431], [4.815, 8.59, 6.424], [2.539, 8.003, 11.941], [9.85, 0.458, 8.464], [9.873, 9.686, 10.959], [6.99, 7.101, 15.339], [4.757, 3.167, 11.974], [1.764, 7.238, 10.749], [3.967, 4.629, 5.157], [7.546, 1.38, 7.728], [0.984, 8.976, 9.029], [9.06, 8.658, 19.05], [3.644, 0.997, 6.639], [3.87, 9.921, 6.209], [9.304, 4.615, 6.2], [4.843, 0.532, 11.74], [1.226, 3.705, 5.449], [9.036, 5.87, 9.472], [10.168, 4.244, 11.805], [8.76, 9.914, 6.382], [3.258, 1.998, 5.393], [0.174, 10.223, 9.644], [9.725, 8.458, 15.077], [5.899, 2.103, 9.778], [0.449, 2.853, 11.621], [2.544, 1.527, 12.326], [2.073, 2.758, 8.316], [10.389, 5.471, 17.708], [3.106, 9.032, 22.021], [9.985, 3.786, 16.373], [5.022, 2.287, 20.229], [1.354, 7.918, 22.306], [3.2, 6.735, 18.57], [5.812, 3.716, 17.463], [1.289, 10.494, 15.365], [1.265, 5.641, 19.791], [8.208, 7.789, 20.175], [5.317, 4.992, 19.927], [6.032, 6.729, 17.73], [2.913, 1.559, 19.612], [3.274, 5.283, 19.924], [6.842, 1.561, 18.546], [10.105, 0.005, 23.409], [8.354, 4.103, 23.835], [4.852, 4.102, 23.843], [6.169, 4.068, 14.288], [8.356, 1.297, 23.784], [1.357, 9.357, 23.833], [10.353, 0.683, 17.38], [4.932, 7.739, 20.214], [3.171, 3.616, 18.798], [10.104, 9.032, 22.02], [8.353, 9.354, 23.835], [4.854, 6.545, 23.786], [3.106, 5.252, 23.411], [10.102, 1.255, 21.825], [3.106, 0.002, 23.412], [1.351, 6.546, 23.778], [7.996, 5.058, 19.431], [1.35, 1.298, 23.782], [10.089, 1.272, 19.462], [1.716, 5.83, 14.044], [1.844, 7.017, 15.886], [6.605, 0.003, 23.412], [3.107, 3.783, 22.02], [8.353, 2.667, 22.309], [2.319, 8.917, 17.536], [6.6, 3.784, 22.022], [3.106, 1.256, 21.829], [4.855, 9.353, 23.839], [10.061, 4.511, 19.608], [6.599, 6.506, 21.83], [1.078, 2.83, 20.224], [6.602, 9.034, 22.019], [0.108, 8.191, 19.072], [10.104, 6.505, 21.825], [8.353, 7.918, 22.309], [6.603, 5.252, 23.413], [4.15, 8.642, 18.44], [8.177, 4.771, 15.977], [1.27, 7.021, 17.952], [1.426, 2.923, 16.227], [6.228, 0.331, 19.81], [1.357, 4.104, 23.835], [3.106, 6.506, 21.828], [4.858, 1.296, 23.788], [9.893, 3.042, 18.258], [8.356, 6.544, 23.779], [6.741, 8.696, 16.609], [6.585, 6.606, 19.653], [10.106, 3.781, 22.02], [4.854, 7.916, 22.31], [1.356, 2.667, 22.308], [10.105, 5.252, 23.408], [0.076, 5.221, 15.04], [6.631, 3.402, 19.346], [4.138, 2.481, 14.959], [4.854, 2.665, 22.312], [6.603, 1.258, 21.828], [3.287, 4.801, 13.584], [9.423, 10.433, 15.149], [7.574, 10.245, 15.742], [2.7, 8.893, 15.445], [7.814, 2.783, 13.841], [2.668, 9.553, 11.578], [8.652, 6.315, 13.154], [1.393, 1.176, 16.676], [0.68, 5.328, 12.418], [3.782, 3.306, 16.78], [6.329, 6.286, 11.925], [4.116, 5.092, 16.082], [6.126, 5.338, 16.185], [8.491, 2.684, 20.26], [6.185, 9.289, 18.486], [4.207, 10.405, 19.542], [8.976, 6.621, 15.028], [2.958, 1.299, 17.516], [1.348, 0.393, 19.656], [8.732, 10.205, 19.542], [9.184, 2.189, 15.272], [4.526, 3.598, 13.66], [4.611, 8.754, 16.399], [3.591, 10.019, 13.957]]}, "structure_after_r2SCAN": {"cell_angstrom": [10.5, 10.5, 29.0], "elements": "O Si O Si O O O Si O O Si Si O O Si Si O Si O Si O O O O O O Si O O Si Si O Si O O O O O O O O O Si O Si Si Si Si O O O O O O O O Si Si O O O O Si Si O O Si O O O O Si O O Hf O Hf O O O O O O O Hf Hf O Hf O O O O O O O O O O O Hf O Hf O O O Hf Hf O Hf O Hf O O O O Hf O O O O O Hf Hf Hf O Hf O Hf O O O O O Hf Hf O Hf Hf Hf O Hf O Hf O O Zr O Zr Zr O O Ge O Zr O O Zr O O O Zr O O O O Ge O O", "tags": "100110101110011100010110001110011100100000011001011110001000101100111110121121111111111222122111222222212111222122212121222111112221211222211122111111111111111111111111", "positions_angstrom": [[7.953, 8.02, 17.31], [8.084, 5.656, 6.585], [2.458, 1.23, 7.781], [3.328, 0.124, 12.423], [4.321, 6.179, 9.891], [4.621, 7.228, 5.49], [2.335, 2.917, 9.903], [8.967, 0.831, 7.17], [4.008, 7.39, 12.152], [5.831, 8.209, 10.392], [1.576, 2.059, 11.076], [7.81, 8.662, 6.787], [7.625, 8.585, 8.42], [8.464, 6.616, 10.659], [5.112, 6.949, 11.064], [6.64, 9.267, 9.531], [8.011, 5.58, 8.214], [2.859, 3.557, 5.752], [8.404, 7.239, 6.258], [7.747, 6.838, 12.088], [5.014, 1.647, 7.228], [1.786, 7.72, 13.326], [8.644, 3.892, 12.442], [6.356, 9.006, 6.155], [0.539, 3.223, 7.95], [4.599, 8.04, 7.954], [5.497, 1.886, 11.357], [9.52, 4.348, 10.061], [7.776, 8.431, 12.348], [5.016, 5.669, 5.904], [3.93, 6.607, 8.38], [7.423, 10.257, 10.574], [1.225, 7.392, 9.198], [6.67, 1.97, 12.469], [9.648, 1.973, 6.221], [4.716, 5.544, 7.482], [1.004, 0.807, 10.295], [10.43, 6.488, 8.938], [6.643, 5.344, 5.82], [5.637, 10.237, 8.743], [2.336, 6.854, 8.138], [2.965, 3.714, 7.364], [6.07, 1.26, 8.375], [8.86, 0.161, 12.983], [8.469, 9.746, 11.718], [10.417, 3.417, 6.431], [4.815, 8.59, 6.424], [2.522, 7.966, 11.873], [9.85, 0.458, 8.464], [9.786, 9.451, 10.827], [6.619, 6.992, 15.237], [4.521, 3.144, 11.752], [1.78, 7.166, 10.705], [3.967, 4.629, 5.157], [7.546, 1.38, 7.728], [0.984, 8.976, 9.029], [8.53, 8.523, 18.752], [3.644, 0.997, 6.639], [3.87, 9.921, 6.209], [9.304, 4.615, 6.2], [4.73, 0.487, 11.69], [1.226, 3.705, 5.449], [9.074, 5.767, 9.432], [9.985, 4.192, 11.604], [8.76, 9.914, 6.382], [3.258, 1.998, 5.393], [0.116, 10.173, 9.635], [9.42, 8.424, 15.048], [5.905, 2.077, 9.789], [0.421, 2.903, 11.773], [2.456, 1.502, 12.317], [2.073, 2.758, 8.316], [9.688, 5.552, 17.329], [2.55, 8.875, 21.709], [9.566, 3.643, 16.098], [4.476, 2.156, 19.929], [0.798, 7.761, 21.995], [2.665, 6.588, 18.34], [5.293, 3.651, 17.184], [0.899, 10.427, 15.07], [0.681, 5.479, 19.407], [7.667, 7.664, 19.874], [4.737, 4.874, 19.64], [5.368, 6.677, 17.487], [2.408, 1.391, 19.305], [2.694, 5.08, 19.629], [6.282, 1.442, 18.24], [9.549, -0.152, 23.098], [7.797, 3.946, 23.524], [4.296, 3.945, 23.531], [5.601, 4.253, 14.045], [7.8, 1.14, 23.473], [0.8, 9.2, 23.522], [9.9, 0.656, 17.057], [4.407, 7.632, 19.943], [2.635, 3.441, 18.505], [9.548, 8.876, 21.708], [7.797, 9.198, 23.524], [4.298, 6.388, 23.474], [2.55, 5.095, 23.1], [9.545, 1.098, 21.513], [2.55, -0.155, 23.1], [0.795, 6.39, 23.467], [7.41, 4.948, 19.109], [0.794, 1.141, 23.47], [9.586, 1.169, 19.157], [1.276, 5.766, 13.842], [1.297, 6.93, 15.673], [6.048, -0.154, 23.1], [2.551, 3.626, 21.709], [7.796, 2.51, 21.998], [1.848, 8.795, 17.301], [6.044, 3.627, 21.71], [2.55, 1.099, 21.518], [4.299, 9.196, 23.527], [9.438, 4.448, 19.334], [6.043, 6.349, 21.518], [0.572, 2.667, 19.949], [6.046, 8.877, 21.708], [-0.417, 8.099, 18.814], [9.548, 6.348, 21.514], [7.797, 7.761, 21.998], [6.047, 5.095, 23.102], [3.676, 8.45, 18.148], [7.659, 4.522, 15.676], [0.768, 6.953, 17.678], [1.019, 2.816, 15.987], [5.7, 0.194, 19.505], [0.801, 3.948, 23.524], [2.549, 6.349, 21.516], [4.302, 1.139, 23.476], [9.446, 3.004, 18.008], [7.8, 6.387, 23.468], [6.22, 8.653, 16.304], [6.018, 6.491, 19.35], [9.549, 3.624, 21.708], [4.298, 7.759, 21.999], [0.8, 2.51, 21.996], [9.549, 5.096, 23.097], [-0.298, 5.038, 14.845], [6.057, 3.275, 19.036], [3.772, 2.421, 14.699], [4.297, 2.508, 22.0], [6.047, 1.101, 21.516], [2.746, 4.642, 13.274], [9.008, 10.388, 14.942], [7.139, 10.147, 15.482], [2.262, 8.825, 15.185], [7.457, 3.209, 13.741], [2.595, 9.512, 11.482], [8.396, 6.251, 13.425], [0.985, 1.068, 16.39], [0.261, 5.468, 12.198], [3.282, 3.209, 16.466], [6.259, 6.18, 11.897], [3.573, 5.017, 15.829], [5.61, 5.274, 15.911], [7.954, 2.574, 19.943], [5.715, 9.159, 18.213], [3.705, 10.247, 19.248], [8.683, 6.614, 15.327], [2.536, 1.134, 17.224], [0.816, 0.259, 19.326], [8.221, 10.087, 19.187], [8.77, 2.176, 14.945], [4.074, 3.55, 13.385], [4.131, 8.62, 16.12], [3.364, 9.972, 13.891]]}, "run_times": ["melt and quench of 2 cells with the learned potential PET-MAD, 64 runs (168 atoms): 2,061 to 4,903 s each on 4 vCPUs (AMD EPYC, Intel Xeon).", "r²SCAN relaxation, 128 runs (168 atoms): 101 to 600 s each on 16 vCPUs (AMD EPYC, Intel Xeon).", "HSE06 single point, 4 runs (168 atoms): 434 to 776 s each on 16 vCPUs (AMD EPYC, Intel Xeon)."]}